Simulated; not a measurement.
{"material": "amorphous Si₆₈Al₂₃Ca₉ oxide", "family": "silicate glasses and oxynitrides", "design": {"base": "Si", "second": "Al", "second_percent": 23, "third": "Ca", "third_percent": 9, "fourth": null, "fourth_percent": 0, "nitrogen": 0}, "nominal_atomic_percent": {"Al": 8.23, "Ca": 3.22, "O": 64.22, "Si": 24.33}, "method": "The learned potential PET-MAD-S 1.6 cooled 6 melts of about 98 atoms (starting temperature 4000 to 4400 K) at 88 to 98 K/ps, with its pressure corrected to DFT's, to 45% of their starting temperature, and then to 300 K in a few ps. r²SCAN+rVV10 then relaxed each glass's atoms and volume at 0 K. Springs kept the hot anions from pairing. So fast a quench leaves more disorder than a real glass has, and the composition may really crystallise or unmix. VASP then calculated the cells in r²SCAN+rVV10 at one k-point, without spin. A cell counts as relaxed if no force is over 0.15 eV/Å. A learned potential proposes how the ions follow a strain or a field, and directions in which it slides are pinned. That can leave one cell's modulus a fifth too high. The moduli are Voigt's averages, an upper bound. Neighbours are counted within 1.32 times the cation's usual distance to its three nearest anions, and their means are over the cations. The mean bond length averages each kind of bond's median. The formation energy is from the elements' crystals and molecules, whose runs had their own cutoff and k-meshes, with no correction. The electrons' responses are plain r²SCAN's. The spectrum is of independent electrons on a finer mesh, with the empty bands raised by HSE06's shift. Tauc's line is fitted where α is 30,000 to 200,000 per cm, and no gap is given where it ends well below the cells' lowest transitions. The index is at 633 nm, from ε∞ in a finite field, with that spectrum's dispersion.", "check_against_measurements": {"summary": "Against measurements on dense films and bulk glasses of oxides and oxynitrides, this method's mean error, and its root-mean-square error in a change, were: density 1% low and 5% (45 cases); Young's modulus 18% low and 21% (29 cases); index 1% high and 3% (34 cases); dielectric constant κ 3% low and 37% (76 cases); Tauc gap 13% low and 23% (31 cases, and 1 with no value). Over amorphous materials of all sorts, they were 1% high and 2% for 50 bond lengths, and 1% high and 13% for 53 coordination numbers. No formation energy or thermal conductivity was compared.", "properties": {"density": {"bar": "met", "least_change_taken_as_resolved": "12%"}, "Young's modulus": {"bar": "missed, with an error in a change of 21% (23% among films), against a bar of 11% and 64% for predicting no change", "least_change_taken_as_resolved": "26%"}, "refractive index": {"bar": "missed, with an error in a change of 4.1% among films, against a bar of 3.5% and 19% for predicting no change", "least_change_taken_as_resolved": "7%"}, "dielectric constant κ": {"bar": "missed, with an error in a change of 37% (45% among films), against a bar of 15% and 90% for predicting no change", "least_change_taken_as_resolved": "45%"}, "Tauc gap": {"bar": "missed, with an error in a change of 23%, against a bar of 9% and 39% for predicting no change", "least_change_taken_as_resolved": "26%"}, "mean bond length": {"bar": "missed, with an error in a change of 2.7% among films, against a bar of 2% and 22% for predicting no change", "least_change_taken_as_resolved": "4%"}, "mean coordination number": {"bar": "missed, with an error in a change of 13% (15% among films), against a bar of 10% and 69% for predicting no change", "least_change_taken_as_resolved": "17%"}}}, "density_g_per_cm3": {"mean": 2.515, "standard_error": 0.06, "cells": 6}, "youngs_modulus_gpa": {"mean": 76.904, "standard_error": 7.044, "cells": 6}, "refractive_index": {"mean": 1.54, "standard_error": 0.012, "cells": 4}, "static_dielectric_constant": {"mean": 5.45, "standard_error": 0.271, "cells": 4}, "tauc_gap_ev": {"mean": 6.864, "standard_error": 0.059, "cells": 4}, "mean_coordination": {"mean": 4.232, "standard_error": 0.035, "cells": 6}, "mean_bond_length_angstrom": {"mean": 1.764, "standard_error": 0.008, "cells": 6}, "formation_energy_ev_per_atom": {"mean": -3.048, "standard_error": 0.004, "cells": 6}, "reuss_lower_bound_on_youngs_modulus_gpa": 66.279, "neighbours": {"Al": {"O": {"number": 4.062, "median_distance_angstrom": 1.761}}, "Ca": {"O": {"number": 6.263, "median_distance_angstrom": 2.456}}, "O": {"Al": {"number": 0.515, "median_distance_angstrom": 1.761}, "Ca": {"number": 0.314, "median_distance_angstrom": 2.456}, "Si": {"number": 1.528, "median_distance_angstrom": 1.623}}, "Si": {"O": {"number": 4.021, "median_distance_angstrom": 1.623}}}, "spectrum": {"note": "Near and below the gap it includes the defect states that so fast a quench leaves.", "photon_energy_ev": [5.9, 6.4, 6.9, 7.4, 7.9, 8.4, 8.9, 9.4, 9.9], "epsilon_2": [0.003, 0.009, 0.029, 0.093, 0.211, 0.399, 0.687, 0.935, 1.212]}, "notes_on_the_results": {"remarks": ["HSE06's highest filled and lowest empty levels at Γ, which may be a defect's, lie 5.11, 6.42, 5.39, 5.57 eV apart in the cells. It puts the six levels on each side of the gap 1.20 eV further apart, on average, than r²SCAN does.", "Tauc's line is fitted to the cells' mean r²SCAN spectrum of independent electrons, raised by that much, where α is 30,000 to 200,000 cm⁻¹. α first reaches 10,000 cm⁻¹ at 7.10 eV and 100,000 cm⁻¹ at 8.50 eV.", "The cells' own indices are 1.521, 1.573, 1.539, 1.525, and those cells' mean density is 2.524 g/cm³."]}, "run_times": ["melt and quench on the learned potential PET-MAD-S 1.6 (with VASP's single points, to correct its pressure), 6 runs (98 to 100 atoms): 5,400 to 10,472 s each on 4 vCPUs (AMD EPYC, Intel Xeon).", "r²SCAN+rVV10 relaxation in VASP, 6 runs (98 to 100 atoms): 265 to 1,261 s each on 16 vCPUs (AMD EPYC).", "r²SCAN response to a field in VASP, 4 runs (98 to 100 atoms): 723 to 1,769 s each on 16 vCPUs (AMD EPYC, Intel Xeon).", "r²SCAN+rVV10 force constants in VASP, 4 runs (98 to 100 atoms): 626 to 726 s each on 16 vCPUs (AMD EPYC, Intel Xeon).", "r²SCAN+rVV10 elastic constants in VASP, 6 runs (98 to 100 atoms): 734 to 1,956 s each on 16 vCPUs (AMD EPYC, Intel Xeon).", "HSE06 levels in VASP, 4 runs (98 to 100 atoms): 108 to 182 s each on 16 vCPUs (AMD EPYC, Intel Xeon).", "r²SCAN optical spectrum in VASP, 4 runs (98 to 100 atoms): 353 to 543 s each on 16 vCPUs (AMD EPYC, Intel Xeon).", "r²SCAN response to a field in VASP (again, by damped steps, as the Born charges had missed their sum rule), 2 runs (98 atoms): 1,464 to 1,921 s each on 16 vCPUs (Intel Xeon)."]}